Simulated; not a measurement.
{"formula": "Ca4Cu2Ag5", "space_group": "P2/m", "property": "relaxed structure and formation energy", "method": {"name": "r²SCAN", "program": "dft", "known_error": "On alloys and other crystals with few anions or none in our tests, it missed measured formation enthalpies by 0.05 eV per atom and volumes by 1.5% on average. Its competing phases and elements may have used any of our builds. Put on one zero, their energies agreed within 0.13 meV per atom in nine of ten, but about one magnetic run in fifty ended in another state."}, "notes": ["A learned potential took the relaxation's first steps, and DFT finished it. No distortion of lower symmetry was looked for, except any that an order of spins or orbitals brings, so the crystal may be unstable against one.", "The hull is built from a list of measured and predicted phases of these elements, in the same method. Most of those were relaxed by a learned potential and then loosely by DFT, which in a few left the potential's cell as it was.", "In our tests the cohesive energies of 22 transition metals missed by 0.4 eV per atom on average, and a compound carries its elements' errors in proportion.", "The states at the Fermi level are averaged over about 0.1 eV.", "A label such as Ca1 counts that element's sites, in the structure's order.", "The formation energy is relative to fcc Ca, fcc Cu and fcc Ag.", "Our list of phases has no other structure of this formula, so none was compared."], "structure": {"cell": {"a": 7.098, "b": 4.193, "c": 8.365, "beta": 91.81}, "sites": [["Ca", "2m", 0.257, 0, 0.6011], ["Ca", "2m", 0.2812, 0, 0.1357], ["Cu", "2n", 0.4192, 0.5, 0.3744], ["Ag", "1b", 0, 0.5, 0], ["Ag", "2n", 0.0533, 0.5, 0.337], ["Ag", "2n", 0.3618, 0.5, 0.8682]], "relaxed_in": "r²SCAN", "before_relaxation": {"source": "a calculated one from the Alexandria database", "space_group": "P2/m", "cell": {"a": 7.245, "b": 4.216, "c": 8.437, "beta": 92.33}, "sites": [["Ca", "2m", 0.2575, 0, 0.5985], ["Ca", "2m", 0.2838, 0, 0.136], ["Cu", "2n", 0.4205, 0.5, 0.3731], ["Ag", "1b", 0, 0.5, 0], ["Ag", "2n", 0.0537, 0.5, 0.3378], ["Ag", "2n", 0.3602, 0.5, 0.8681]]}}, "values": {"formation_energy_eV_per_atom": -0.197, "energy_above_hull_meV_per_atom": 58, "cohesive_energy_eV_per_atom": 2.97, "band_gap_eV": 0.0, "states_at_fermi_level_per_eV_per_atom": 0.34, "unenhanced_sommerfeld_coefficient_mJ_per_K2_per_mol_of_atoms": 0.79, "density_g_per_cm3": 5.52, "volume_Å3_per_atom": 22.62, "magnetic_order": "none", "dimensions_of_bonding": 3, "is_polar": false, "nearest_neighbours_Å": {"Cu–Cu": 2.36, "Cu–Ag": 2.59, "Ag–Ag": 2.83, "Ca–Cu": 3.04}, "neighbours": {"Ca1": "4 Cu (2 at 3.07 and 2 at 3.11 Å) and 6 Ag (2 at 3.10, 2 at 3.14 and 2 at 3.34 Å)", "Ca2": "2 Cu at 3.04 Å and 8 Ag at 3.09 to 3.29 Å", "Cu": "1 Cu at 2.36 Å, 2 Ag at 2.59 and 2.61 Å and 6 Ca (2 at 3.04, 2 at 3.07 and 2 at 3.11 Å)", "Ag1": "4 Ag at 2.83 Å and 4 Ca at 3.09 Å", "Ag2": "1 Cu at 2.61 Å, 3 Ag (1 at 2.83, 1 at 2.85 and 1 at 3.36 Å) and 6 Ca (2 at 3.10, 2 at 3.17 and 2 at 3.34 Å)", "Ag3": "1 Cu at 2.59 Å, 3 Ag (1 at 2.83, 1 at 2.90 and 1 at 3.36 Å) and 6 Ca (2 at 3.13, 2 at 3.14 and 2 at 3.29 Å)"}, "shortest_distances_of_other_pairs_Å": {"Ca–Ca": 3.89}, "lowest_mixture_of_other_formulas": [{"formula": "CaAg", "space_group": "Cmcm", "share_of_atoms": 0.4, "formation_energy_eV_per_atom": -0.306, "structure_is_from": "the Materials Project"}, {"formula": "CaAg2", "space_group": "Imma", "share_of_atoms": 0.382, "formation_energy_eV_per_atom": -0.28, "structure_is_from": "the Materials Project"}, {"formula": "CaCu5", "space_group": "P6/mmm", "share_of_atoms": 0.218, "formation_energy_eV_per_atom": -0.115, "structure_is_from": "the Materials Project"}], "energy_above_that_mixture_meV_per_atom": 58}, "notes_on_the_results": {"notes": ["No lower state came from starting with parallel spins."]}, "run_times": {"relaxation_and_ground_state": ["The learned potential PET-MAD, first guess at the structure, which DFT may not use (11 atoms): 22 s on 4 vCPUs (AMD EPYC).", "r²SCAN single point, 2 runs (11 atoms): 16 s (140 k-points, light settings) and 21 s (40 k-points, spin-polarised) on 4 vCPUs (AMD EPYC).", "r²SCAN single point, 3 runs (11 atoms): from 12 s (140 k-points, spin-polarised, light settings) to 14 s (360 k-points) on 16 vCPUs (AMD EPYC), summing to 40 s.", "r²SCAN relaxation, 2 runs (11 atoms): 18 s (168 k-points, 6 steps) and 27 s (360 k-points, 5 steps) on 16 vCPUs (AMD EPYC).", "r²SCAN single point with band energies (11 atoms, 192 k-points, bands at 261 k-points): 14 s on 16 vCPUs (AMD EPYC).", "Together these used 30 vCPU-minutes."]}}